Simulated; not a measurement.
{"formula": "Ba(BF4)F", "space_group": "Pmn2_1", "property": "electronic permittivity and Born charges", "method": {"name": "HSE06 perturbation theory, with the ions held, on the structure from r²SCAN", "program": "our DFT code", "known_error": "In our tests of HSE06 on 19 crystals without moments, the electronic permittivity was typically 2% from the measured one, and at worst 35% too low."}, "notes": ["The indices and the reflectance, at normal incidence, hold well below the gap and above the vibrations, and the polarisability is by Clausius and Mossotti's relation. A single permittivity is a mean over directions, and the single index and the reflectance follow from the mean electronic permittivity. The principal indices are listed lowest first, and the birefringence is their spread.", "Tensors have x along a and y in the plane of a and b, and a Born tensor is that of the atom at its site's listed position, with a row for each direction of the field. An element's sites are numbered in the structure's order.", "The structure's stability wasn't tested in HSE06.", "The remaining notes are on the crystal's structure and ground state.", "The gap of a halide in r²SCAN is typically 25 to 35% too narrow, by our tests."], "values": {"electronic_permittivity": 2.1, "refractive_index": 1.45, "principal_refractive_indices": [1.439, 1.452, 1.453], "birefringence": 0.015, "reflectance_below_the_gap": 0.033, "electronic_polarisability_Å3_per_formula_unit": 6.07, "electronic_permittivity_tensor": [[2.11, 0, 0], [0, 2.07, 0], [0, 0, 2.11]], "born_charges_e": [{"site": "Ba", "mean": 2.62, "tensor": [[2.64, 0, 0], [0, 2.48, 0.01], [0, 0, 2.75]]}, {"site": "B", "mean": 2.45, "tensor": [[2.46, 0, 0], [0, 2.6, 0.12], [0, 0.04, 2.3]]}, {"site": "F1", "mean": -0.93, "tensor": [[-0.57, 0, 0], [0, -1.6, -0.27], [0, -0.23, -0.61]]}, {"site": "F2", "mean": -0.91, "tensor": [[-0.8, 0, 0], [0, -0.68, -0.12], [0, -0.1, -1.25]]}, {"site": "F3", "mean": -1.26, "tensor": [[-1.34, 0, 0], [0, -1.11, 0], [0, -0.02, -1.33]]}, {"site": "F4", "mean": -0.99, "tensor": [[-1.19, -0.4, 0.23], [-0.38, -0.84, 0.12], [0.21, 0.13, -0.92]]}]}, "structure": {"cell": {"a": 4.984, "b": 8.501, "c": 4.483}, "sites": [["Ba", "2a", 0, 0.1609, 0], ["B", "2a", 0, 0.6393, 0.095], ["F", "2a", 0, 0.4857, -0.0013], ["F", "2a", 0, 0.6511, 0.4054], ["F", "2a", 0, 0.9826, 0.4974], ["F", "4b", 0.2286, 0.7204, 0.9887]], "relaxed_in": "r²SCAN", "starting_structure": "a calculated one, made by putting other elements into a structure from the Materials Project or the Crystallography Open Database and relaxing it with the learned potential PET-OMat"}, "ground_state": {"method": "r²SCAN", "program": "our DFT code", "energy_above_hull_meV_per_atom": 0, "magnetic_order": "none"}, "notes_on_the_results": {"notes": ["The remaining notes are on the crystal's structure and ground state.", "An estimate puts this formula's other structure higher. It rests on a stored DFT result in VASP's r²SCAN, shifted by a fit to the scale of our DFT code's r²SCAN. Only the shift depends on a structure that a learned potential relaxed."]}, "run_times": {"this_property": ["Our DFT code, HSE06 single point (14 atoms, 18 k-points): 11 s on 16 vCPUs (AMD EPYC).", "Our DFT code, HSE06 DFPT permittivity and Born charges with their ground state (14 atoms, 18 k-points, further k-points of its own for the field's response): 22 s on 16 vCPUs (AMD EPYC).", "Together these used 8.8 vCPU-minutes."]}}